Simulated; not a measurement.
{"material": "amorphous Si₈₅Ba₁₅ oxynitride with 52% N", "nominal_atomic_percent": {"Ba": 6.08, "N": 30.93, "O": 28.55, "Si": 34.44}, "how_its_cells_were_made": "The learned potential PET-MAD-S 1.6 cooled 6 melts of about 99 atoms (starting temperature 3700 to 4000 K) at 81 to 88 K/ps, with its pressure corrected to DFT's, to 45% of their starting temperature, and then to 300 K in a few ps. VASP, in r²SCAN+rVV10 without spin, then relaxed each glass's atoms and volume at 0 K. Springs kept the hot anions from pairing. So fast a quench leaves more disorder than a real glass has, and the composition may really crystallise or unmix.", "cell": "Number 1 of 6. One cell's values scatter about the glass's.", "atoms_in_the_cell": {"Ba": 6, "N": 32, "O": 30, "Si": 36}, "structure": {"method": "A learned potential's quench, last relaxed in r²SCAN+rVV10 by our DFT code.", "cubic_cell_side_angstrom": 11.396, "positions_angstrom": {"Ba": [[2.13, 1.74, 4.28], [7.06, 0.1, 4.99], [1.55, 6.22, 10.64], [3.81, 3.43, 1.4], [11.26, 0.65, 8.2], [2.28, 10.74, 0.08]], "N": [[7.46, 5.19, 6.23], [9.39, 5.29, 9.3], [2.11, 7.79, 2.95], [7.06, 7.47, 2.54], [1.1, 7.83, 7.16], [9.67, 4.44, 5.91], [0.18, 5.22, 1.33], [8.81, 7.14, 4.74], [7.32, 0.85, 8.92], [2.63, 5.56, 7.9], [2.56, 0.12, 6.79], [11.25, 8.72, 4.44], [2.07, 2.77, 6.78], [4.92, 4.51, 6.59], [0.46, 3.64, 8.94], [4.25, 0.68, 1.68], [7.21, 2.52, 6.58], [8.22, 3.0, 4.06], [11.23, 3.46, 3.83], [8.84, 6.3, 0.46], [5.96, 6.44, 4.52], [11.26, 5.98, 4.08], [2.28, 4.76, 3.31], [0.52, 1.63, 11.05], [8.01, 7.36, 9.52], [8.39, 10.2, 9.63], [9.93, 7.44, 2.28], [0.76, 5.1, 6.4], [5.33, 6.93, 7.23], [10.42, 8.12, 9.38], [4.13, 11.08, 4.44], [4.21, 6.56, 2.46]], "O": [[6.18, 4.6, 2.62], [9.18, 4.67, 2.42], [2.36, 3.8, 10.84], [1.93, 9.6, 5.16], [9.3, 0.86, 11.06], [9.31, 2.69, 8.36], [2.8, 6.65, 5.27], [2.97, 8.03, 0.3], [6.78, 5.15, 10.85], [11.11, 9.78, 7.08], [1.36, 10.46, 2.64], [6.57, 2.12, 2.13], [4.62, 1.86, 7.12], [5.32, 2.91, 10.98], [9.62, 6.95, 7.11], [9.86, 3.36, 10.86], [9.97, 2.16, 1.83], [6.23, 10.94, 2.63], [6.9, 3.56, 8.92], [4.21, 9.27, 6.49], [8.54, 8.9, 0.42], [4.75, 5.0, 9.34], [6.77, 0.29, 0.17], [8.61, 11.01, 6.88], [2.47, 1.66, 9.15], [5.58, 2.84, 4.58], [4.21, 9.36, 2.19], [6.65, 8.73, 5.4], [1.09, 9.83, 9.35], [6.44, 9.68, 7.75]], "Si": [[1.86, 6.39, 6.59], [1.5, 4.11, 7.56], [5.9, 5.79, 6.05], [8.17, 3.68, 5.69], [7.21, 7.59, 4.31], [2.81, 6.33, 3.63], [0.57, 8.95, 5.96], [1.3, 9.17, 3.53], [5.94, 0.74, 1.48], [8.13, 5.88, 10.42], [0.29, 8.85, 8.42], [5.49, 2.94, 6.29], [8.45, 7.64, 1.47], [9.69, 3.26, 3.02], [7.68, 2.35, 8.24], [5.82, 6.21, 2.86], [4.34, 5.53, 7.89], [1.49, 2.68, 10.13], [8.85, 8.7, 10.2], [8.91, 6.01, 6.02], [10.36, 1.99, 0.22], [5.64, 8.61, 6.79], [9.46, 6.87, 8.7], [4.53, 10.81, 2.85], [6.66, 3.19, 3.33], [5.87, 4.04, 10.07], [7.7, 10.7, 8.14], [11.14, 4.64, 5.14], [2.97, 1.57, 7.51], [10.16, 3.78, 9.31], [10.03, 5.79, 1.56], [3.43, 7.99, 1.82], [0.67, 4.89, 2.89], [7.93, 0.27, 10.45], [3.34, 10.46, 5.78], [10.32, 7.37, 3.9]]}}, "density": {"method": "The volume that VASP's r²SCAN+rVV10 gave after the learned potential's quench.", "known_error": "It was 4% from the measured density (root mean square) in 45 oxide glasses and dense films.", "g_per_cm3": 3.1}, "thermal_conductivity": {"method": "Calculated by the harmonic theory of Allen and Feldman, in r²SCAN+rVV10 without spin, by our plane-wave PAW DFT code. That relaxed the cell's atoms again at its volume, to 0.003 eV/Å, and found its force constants by perturbation theory, at 500 eV and Γ. They were interpolated to 4×4×4 wavevectors, with the long-ranged forces of the Born charges. A mode's diffusivity sums its couplings to the others by the heat flux, and we gave that sum's delta function a Gaussian's standard deviation of 1.5 meV, which is four spacings of the lower half of the modes. The modes have Bose–Einstein statistics, and the structure is frozen at every temperature. Anharmonicity, the long free paths of sound waves, any electrons' heat and a film's interfaces are left out.", "known_error": "It usually reads low, and it failed its check on films. For about 55 bulk oxide glasses at room temperature, it gave a median 0.8 of the measured value, and 0.65 to 1.1 for eight in ten. About a quarter of those were measured as diffusivities, which we multiplied by our own heat capacities. For 19 oxide and nitride films the median was 0.8 too, but that range was 0.5 to 1.6, and it predicted the changes between one laboratory's films no better than assuming none. In–Zn and In–Ga–Zn oxides read 0.45 to 0.75, and no oxide of Hf or Zr could be checked. Other temperatures are nearly unchecked, and the cold values can be much lower still, as Si₃N₄'s was at 100 K.", "at_300_k_w_per_m_k": 0.77, "along_x_y_and_z_at_300_k_w_per_m_k": [0.774, 0.742, 0.795], "by_temperature_w_per_m_k": {"100 K": 0.327, "150 K": 0.488, "200 K": 0.609, "250 K": 0.701, "300 K": 0.77, "400 K": 0.866, "500 K": 0.926, "600 K": 0.964}}, "dielectric_response": {"method": "Perturbation theory in r²SCAN+rVV10 by our DFT code, on a shifted 2×2×2 mesh, with the ions' part from the harmonic modes at Γ. One soft mode can dominate that part in a cell.", "known_error": "These weren't themselves checked against measurements. In 356 oxide cells both constants were a median 2% above those of a method in VASP, whose static constant erred by about 25% against measured oxides. That one was 1.6 to 1.8 times too high for five of nine films with much La or Zr, and only 0.4 to 0.6 of the four highest measured constants, those of Nb₂O₅, SrTa₂O₆, LaLuO₃ and a bismuth borate.", "electronic_dielectric_constant": 3.04, "static_dielectric_constant": 7.52, "mean_born_charges_e": {"Ba": 2.66, "N": -2.16, "O": -1.9, "Si": 3.06}}, "run_times": ["r²SCAN+rVV10 relaxation, perturbation theory with a field and Allen–Feldman sums in our DFT code (104 atoms): 484 s on 16 vCPUs (AMD EPYC)."]}